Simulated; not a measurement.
{"formula": "K2MgRh2O6", "space_group": "R-3", "property": "magnetocrystalline anisotropy and orbital moments", "method": {"name": "r²SCAN with spin–orbit coupling, by second variation with a local stand-in for r²SCAN's exchange–correlation kernel in the spins' response", "program": "dft", "known_error": "On 20 ferromagnetic metals in our tests, given their measured structures and orders, it had the measured easy direction for 15 and the anisotropy constant within a factor of two for 10, but another order can reverse its sign."}, "notes": ["These values belong to the calculated collinear order, which may well not be the real one, and another order would have others.", "The finest k-mesh has 1,960 points, with 90 empty bands and a smearing of 0.1 eV.", "The remaining notes are on the crystal's structure and ground state.", "Without a U, r²SCAN can turn an insulating oxide or halide with moments into a metal.", "r²SCAN can give a metal moments that are too large, or that the real one lacks, and can choose the wrong order."], "caution": "The crystal's structure or ground state is in some doubt; see the notes after the results.", "values": {"anisotropy_constant_MJ_per_m3": null}, "structure": {"cell": {"a": 5.244, "c": 18.683}, "sites": [["K", "6c", 0, 0, 0.1657], ["Mg", "3a", 0, 0, 0], ["Rh", "6c", 0, 0, 0.3353], ["O", "18f", 0.0047, 0.3469, 0.9441]], "relaxed_in": "r²SCAN", "starting_structure": "a calculated one, made by putting other elements into a structure from the Materials Project or the Crystallography Open Database and relaxing it with the learned potential PET-OMat"}, "ground_state": {"method": "r²SCAN", "program": "dft", "energy_above_hull_meV_per_atom": 48, "magnetic_order": "ferromagnetic", "kind_of_order_is_decided_in_this_method": false}, "notes_on_the_results": {"notes": ["None of the figures below is given as a value, since it is an oxide or a halide that comes out as a metal, which is often false and then spoils the anisotropy.", "Spin–orbit coupling is added to the collinear state by second variation. In r²SCAN the spin moments within atomic spheres are Rh 0.54, O 0.10 μB. The net spin moment gives μ₀M = 0.16 T.", "The easy axis comes out as c. Spins at right angles to it, along a, cost 0.19 meV per magnetic atom more, so K = 0.40 MJ/m³, to within about 3.33 from the k-points and their smearing.", "Orbital moments within atomic spheres, in second variation, with the spins along c and then along a, and positive where parallel to the atom's spin: Rh 0.088 and 0.116; O 0.007 and 0.009 μB.", "The remaining notes are on the crystal's structure and ground state.", "The magnetic order is undecided, since the lowest states are too close to rank with confidence.", "The Rh ions lie on a symmetry axis and, by a rough count from the net moment, may have their d level partly filled. Uniform strains that split it led to no clearly lower state, but no run started from a Jahn–Teller distortion that alternates from ion to ion. So r²SCAN could have missed a gap that needs such a distortion, or an order of the orbitals or charges.", "The ground state leaves out spin–orbit coupling, which is strong on Rh, and can change or remove the moments, and with them the order and any gap."]}, "run_times": {"this_property": ["r²SCAN single point with force-theorem magnetic anisotropy, 2 runs (11 atoms, 245 k-points, spin-polarised): 30 s and 1.7 min (1,960-point k-mesh for the non-self-consistent bands) on 16 vCPUs (Intel Xeon).", "pymatgen, Ewald sums of magnetic dipoles: 1 s on 4 vCPUs (AMD EPYC).", "Together these used 35 vCPU-minutes."]}}